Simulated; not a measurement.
{"film": "amorphous SiO₂ of ordinary density, built by bond switching", "guest": "La", "charge": "+1", "method": "Plane-wave PAW DFT in our DFT code, at Γ, in fixed periodic cells with one added atom of the guest. Many starts were proposed by a learned potential, and r²SCAN found every structure here, with a cutoff of 330 eV, coarse grids and a held total spin. Energies are single points at those structures, with a free spin and the program's search for lower electronic states, in r²SCAN, r²SCAN+rVV10 and PBEsol at 570 eV, and in HSE06 and DD-PBE0 at 510 eV. (The cutoffs are smooth, and the program's warnings quote their upper ends, 10% higher.) Another method may prefer another site, spin or path than r²SCAN's. DD-PBE0 is PBE0 with 1/ε∞ of exact exchange, here 0.47. A full shell with a wide gap was tested for a magnetic state only in r²SCAN. There is no spin–orbit coupling, and no thermal or zero-point term. A cell's highest filled and lowest empty Kohn–Sham levels are given where they lie at the guest, shifted for its images, which can put them outside the gap.", "cells": "The film is modelled by 5 periodic cells, with no surface, which were chosen from 12 for a low energy and a wide gap. Each was built from chosen groups, with no dangling bond, by Wooten, Winer and Weaire's bond switching on our own rough springs, at a chosen 2.2 g/cm³, so its chemistry is assumed, and a deposited film has more defects. The learned potential PET-MAD-S 1.6 then relaxed each, with or without a brief anneal, and kept whichever of 50 or more local disturbances lowered it, and r²SCAN+rVV10 relaxed it to zero stress. This record uses 2 of them.", "check_against_measurements": "This film and charge haven't been checked. In the method's main check, which it missed, singly charged ions' barriers in SiO₂ and As₂Se₃ were about a quarter too low. Six looser comparisons were from 56% too low to 31% too high, and four disputed or doubtful measurements were missed by factors of 2 to 9.", "known_errors": "Cells' barriers scatter by a median 21% of their mean. A missed chain leaves a barrier too high, and a missed site too low. Searched twice as hard from another seed, 11 barriers under 2.8 eV moved by a mean of 7% (37% at worst). Higher ones are usually too high: 11 moved by a mean of 12% (39% at worst), mostly downwards. The RPA, at r²SCAN's structures, differed from 113 full shells' barriers by a mean of 4%, and VASP's r²SCAN from 14 barriers by 1%. In cells four times as large, 9 barriers at charge +1 moved by a mean of 1.4%, and 3 other saddles weren't found again. Real films have rarer and deeper traps, and other defects, than a few small cells do.", "film_alone": {"atoms_in_a_cell": {"Si": 36, "O": 72}, "density_g_per_cm3": 2.27, "r²SCAN_permittivity_at_Γ_as_a_median_of_three_cells": {"static": 3.81, "optical": 2.13}, "gap_at_Γ_eV": {"r²SCAN": 6.45, "r²SCAN+rVV10": 6.32, "PBEsol": 5.72, "HSE06": 7.55, "DD-PBE0": 10.63}}, "definitions": "A cell's barrier is the highest top on the lowest chain of hops found that takes the guest from its lowest site to a site at least 10 Å away, and counts from the lowest site. The search, in r²SCAN, pulled the guest from the low sites in many directions, ran elastic bands between some of them, converged the saddles that mattered, and relaxed to both sides of each. The other methods were run only at the first site and r²SCAN's one or two highest tops, so they can miss their own highest. It's that atom's own barrier, with no field and no other defect. The charge is the whole cell's, and the barrier has no correction for its images. The film's strain energy is that of its atoms as they stand, with the guest taken away, over the untouched film. Its lasting change compares the last site with the first, each emptied and relaxed. Two of the film's atoms count as bonded up to 0.33 Å over their covalent radii's sum, unless both are Si, Ge, B or P and they share two or more N, O or C neighbours. A bond is listed as broken or made only if their distance also changes by over 0.5 Å, and a metal's contacts with metals, Si or Ge aren't listed.", "this_charge's_mean_energy_over_the_stablest_at_mid-gap_eV": {"r²SCAN": 0.0, "HSE06": 0.0}, "mean_barrier_eV": {"r²SCAN": 2.5, "r²SCAN+rVV10": 2.5, "PBEsol": 2.29, "HSE06": 2.58, "DD-PBE0": 2.77}, "methods_spread_percent_of_r²SCAN's": 19, "methods_agree_on_the_cells'_order": true, "rates": {"about": "log₁₀ of the rate a second of such a move, from each method's mean barrier, with an assumed prefactor of 10¹³ a second, no field, and the film and the charge unchanged. An error of 0.2 eV is 1.5 powers of ten at 400 °C.", "100 °C": {"r²SCAN": -20.8, "r²SCAN+rVV10": -20.8, "PBEsol": -17.9, "HSE06": -21.8, "DD-PBE0": -24.4, "r²SCAN's_slowest_and_fastest_cells": [-25.0, -16.5]}, "400 °C": {"r²SCAN": -5.7, "r²SCAN+rVV10": -5.7, "PBEsol": -4.1, "HSE06": -6.3, "DD-PBE0": -7.7, "r²SCAN's_slowest_and_fastest_cells": [-8.1, -3.3]}}, "by_cell": {"cell 1": {"search": "8 paths that a learned potential proposed, 382 pulls (38 of them drawing together atoms of the film that had lost a bond) and 15 bands met 160 sites and 43 converged saddles, in 13,426 force calls, of which the last 3,781 gained little or nothing.", "barrier_eV": {"r²SCAN": 2.18, "r²SCAN+rVV10": 2.21, "PBEsol": 2.02, "HSE06": 2.26, "DD-PBE0": 2.46}, "r²SCAN": {"lowest_site": {"film's_bonds_changed": {"broken": {"Si–O": 2}}, "neighbours_Å": "O 2.12, O 2.15, O 2.65, O 2.71, O 3.07, O 3.11, O 3.11", "guest's_Bader_charge_e": 2.23, "cell's_moment_μB": 0, "film's_strain_energy_eV": 10.49, "atoms_within_3.6_Å_of_the_guest_xyz": "O -0.45 -0.29 2.05; O -2.07 0.31 -0.52; O 0.04 -2.61 0.49; O -0.01 2.62 0.69; O 2.38 1.91 0.33; O 2.14 -1.65 1.54; O 0.05 -0.84 -3.00; Si 1.36 3.13 -0.05; O -1.20 -2.74 -1.69; O -0.38 1.74 -3.05"}, "highest_top": {"distance_from_the_lowest_site_Å": 7.6, "film's_bonds_changed_since_then": {"broken": {"Si–O": 2}, "made": {"Si–Si": 1, "Si–O": 2}}, "neighbours_Å": "O 1.84, O 2.57, O 2.64, O 2.66", "guest's_Bader_charge_e": 1.96, "cell's_moment_μB": 0, "highest_filled_level": {"over_the_film's_valence_edge_eV": 1.33, "share_on_the_guest": 0.25}, "film's_strain_energy_eV": 9.03, "atoms_within_3.6_Å_of_the_guest_xyz": "O 0.06 -0.49 -1.77; O -1.91 1.72 -0.06; O 2.33 -1.18 0.35; O 0.24 -2.64 0.30; Si 1.87 -2.73 0.03; O 0.49 1.96 2.66; Si 3.13 -0.26 1.46; O 2.15 -0.05 2.75; O -2.39 -2.46 0.73; O -0.83 2.29 -2.54; O 3.20 1.23 0.80; Si -1.68 2.86 -1.29; Si -1.22 -3.35 0.02; Si -2.68 1.91 1.41"}, "hops": [{"top_eV": 1.14, "neighbours_at_the_top_Å": "O 2.16, O 2.26, O 2.53, O 2.58, O 2.72, O 2.77, O 3.05", "next_site_eV": 0.71, "neighbours_there_Å": "O 2.14, O 2.36, O 2.45, O 2.60, O 2.79, O 2.84, O 2.85, O 3.20", "guest_moves_Å": 3.1, "film's_largest_move_Å": 2.6, "lesser_sites_passed": 1}, {"top_eV": 1.31, "neighbours_at_the_top_Å": "O 2.16, O 2.16, O 2.44, O 2.66, O 2.91", "next_site_eV": 0.08, "neighbours_there_Å": "O 2.08, O 2.31, O 2.45, O 2.63, O 2.93", "guest_moves_Å": 1.4, "film's_largest_move_Å": 3.1, "lesser_sites_passed": 1}, {"top_eV": 1.33, "neighbours_at_the_top_Å": "O 2.04, O 2.41, O 2.60, O 2.94, O 3.10, O 3.21", "next_site_eV": 1.04, "neighbours_there_Å": "O 2.00, O 2.65, O 2.69, O 2.76, O 2.76, O 2.80, O 3.16", "guest_moves_Å": 2.2, "film's_largest_move_Å": 1.8, "lesser_sites_passed": 2}, {"top_eV": 2.18, "neighbours_at_the_top_Å": "O 1.84, O 2.57, O 2.64, O 2.66", "next_site_eV": 0.56, "neighbours_there_Å": "O 2.10, O 2.11, O 2.85, O 2.90, O 3.17, O 3.20", "guest_moves_Å": 3.5, "film's_largest_move_Å": 4.7, "lesser_sites_passed": 1}, {"top_eV": 1.64, "neighbours_at_the_top_Å": "O 1.93, O 2.78, O 2.88, O 3.16, O 3.23", "next_site_eV": 1.4, "neighbours_there_Å": "O 1.94, O 2.60, O 2.63, O 2.98, O 3.06, O 3.29", "guest_moves_Å": 3.3, "film's_largest_move_Å": 1.6, "lesser_sites_passed": 2}, {"top_eV": 1.71, "neighbours_at_the_top_Å": "O 1.83, O 2.72, O 2.82, O 3.11, O 3.29", "next_site_eV": 1.58, "neighbours_there_Å": "O 1.83, O 2.76, O 2.94, O 2.94, O 3.12", "guest_moves_Å": 2.7, "film's_largest_move_Å": 2.6}], "film's_bonds_changed_at_the_end": {"broken": {"Si–O": 2}, "made": {"Si–Si": 1, "Si–O": 2}}, "lasting_change_in_the_film_eV": 7.59}}, "cell 2": {"search": "10 paths that a learned potential proposed, 436 pulls (46 of them drawing together atoms of the film that had lost a bond) and 9 bands met 165 sites and 50 converged saddles, in 15,404 force calls, of which the last 7,230 gained little or nothing.", "barrier_eV": {"r²SCAN": 2.82, "r²SCAN+rVV10": 2.78, "PBEsol": 2.55, "HSE06": 2.9, "DD-PBE0": 3.09}, "r²SCAN": {"lowest_site": {"film's_bonds_changed": {"broken": {"Si–O": 1}}, "neighbours_Å": "O 2.12, O 2.62, O 2.74, O 2.76, O 2.77, O 2.91, Si 2.97, O 3.07", "guest's_Bader_charge_e": 2.06, "cell's_moment_μB": 0, "highest_filled_level": {"over_the_film's_valence_edge_eV": 2.05, "share_on_the_guest": 0.19}, "lowest_empty_level": {"over_the_film's_valence_edge_eV": 4.92, "share_on_the_guest": 0.86}, "film's_strain_energy_eV": 6.09, "atoms_within_3.6_Å_of_the_guest_xyz": "O -0.39 -0.76 -1.94; O 2.33 1.00 -0.65; O -2.30 -1.47 0.32; O -1.28 0.99 2.24; O -0.75 2.63 0.44; O -0.31 -2.48 1.48; Si 2.25 -1.92 -0.27; O 0.54 2.48 -1.73; Si -1.92 -2.31 1.68; Si -1.73 2.50 1.74; Si 2.14 2.45 -1.39; Si -0.68 3.33 -1.04; Si -1.36 -1.58 -2.91"}, "highest_top": {"distance_from_the_lowest_site_Å": 8.9, "film's_bonds_changed_since_then": {"broken": {"Si–O": 4}, "made": {"Si–O": 3}}, "neighbours_Å": "O 2.13, O 2.46, O 2.65, O 2.67, O 2.69, O 2.82, O 2.87, O 2.95, O 3.15", "cell's_moment_μB": 0, "highest_filled_level": {"over_the_film's_valence_edge_eV": 0.73, "share_on_the_guest": 0.01}, "lowest_empty_level": {"over_the_film's_valence_edge_eV": 4.44, "share_on_the_guest": 0.91}, "film's_strain_energy_eV": 10.46, "atoms_within_3.6_Å_of_the_guest_xyz": "O 1.65 -1.05 -0.86; O -0.49 -2.28 0.79; O 0.35 0.61 -2.55; O 1.78 -1.32 1.49; O 1.38 1.68 1.58; O 2.35 1.23 -0.93; O -0.90 2.56 0.93; Si 2.91 -0.24 -0.14; O -1.74 -1.98 -1.33; O -2.06 0.64 2.31; Si 1.07 -2.74 1.29; Si -1.92 -2.68 0.14; Si 1.96 1.04 -2.51; Si -2.36 1.99 1.45; O -3.02 1.61 0.05; Si 0.39 2.94 1.86"}, "hops": [{"top_eV": 2.72, "neighbours_at_the_top_Å": "O 2.60, O 2.63, O 2.65, O 2.69, Si 2.77, O 2.80", "next_site_eV": 2.09, "neighbours_there_Å": "O 2.11, O 2.54, O 2.63, O 2.67, O 3.07, O 3.29", "guest_moves_Å": 3.3, "film's_largest_move_Å": 1.1}, {"top_eV": 2.48, "neighbours_at_the_top_Å": "O 1.95, O 2.61, O 2.71, O 3.00, O 3.15", "next_site_eV": 1.56, "neighbours_there_Å": "O 1.83, O 2.94, O 2.99, O 3.02, O 3.04, O 3.09, O 3.22", "guest_moves_Å": 2.7, "film's_largest_move_Å": 3.6, "lesser_sites_passed": 4}, {"top_eV": 2.68, "neighbours_at_the_top_Å": "O 1.85, O 2.54, O 2.55, O 2.71, O 2.74, O 3.09, O 3.24", "next_site_eV": 1.02, "neighbours_there_Å": "O 2.10, O 2.26, O 2.51, O 2.61, O 2.79, O 2.94, O 2.96, O 3.10, O 3.27", "guest_moves_Å": 3.4, "film's_largest_move_Å": 3.1}, {"top_eV": 2.82, "neighbours_at_the_top_Å": "O 2.13, O 2.46, O 2.65, O 2.67, O 2.69, O 2.82, O 2.87, O 2.95, O 3.15", "next_site_eV": 1.39, "neighbours_there_Å": "O 2.15, O 2.21, O 2.47, O 2.50, O 2.66, O 2.78, O 3.19", "guest_moves_Å": 2.1, "film's_largest_move_Å": 1.6, "lesser_sites_passed": 1}], "film's_bonds_changed_at_the_end": {"broken": {"Si–O": 4}, "made": {"Si–O": 3}}, "lasting_change_in_the_film_eV": 6.39}}}, "doubts": ["Some of these results are doubtful; see the notes after them."], "notes_on_the_results": {"doubts": ["In cell 1 the guest leaves the film damaged, so a lower way probably exists, which may be a collective one.", "In cell 2 the guest leaves the film damaged, so a lower way probably exists, which may be a collective one."]}, "run_times": ["further relaxations at one charge, in r²SCAN at the searches' cutoff, in our DFT code, 2 runs (109 atoms): 1,153 to 1,825 s each on 8 vCPUs (AMD EPYC 9755).", "a stretch of the search for hops, in r²SCAN at the searches' cutoff, in our DFT code, 7 runs (109 atoms): 4 to 8,240 s each on 16 vCPUs (AMD EPYC, Intel Xeon).", "searches for saddles and their ends with a learned potential, and not DFT, 4 runs (109 atoms): 294 to 689 s each on one shared H100.", "saddles from proposed paths, in r²SCAN at the searches' cutoff, in our DFT code, 2 runs (109 atoms): 5,702 to 12,768 s each on 8 vCPUs (AMD EPYC, Intel Xeon).", "bands that could complete a lower chain, in r²SCAN at the searches' cutoff, in our DFT code (109 atoms): 41 s on one H100.", "single points in r²SCAN, with the search for lower states, in our DFT code, 8 runs (108 to 109 atoms): 96 to 809 s each on 8 vCPUs (AMD EPYC, AMD EPYC 9755, Intel Xeon).", "single points in r²SCAN, then r²SCAN+rVV10, then PBEsol, with the search for lower states, in our DFT code, 5 runs (109 atoms): 137 to 517 s each on 8 vCPUs (AMD EPYC, AMD EPYC 9755, Intel Xeon).", "single points in HSE06, then DD-PBE0, with the search for lower states, in our DFT code, 5 runs (109 atoms): 27 to 33 s each on one H100.", "relaxations of the film with the guest taken out, in r²SCAN at the searches' cutoff, in our DFT code, 2 runs (108 atoms): 627 to 1,283 s each on 4 vCPUs (Intel Xeon)."]}